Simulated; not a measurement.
{"formula": "HfTiO4", "space_group": "P-1", "property": "Seebeck coefficient against doping and temperature", "of": {"carriers": "holes"}, "method": {"name": "Boltzmann equation at a constant relaxation time, on r²SCAN's bands with spin–orbit coupling", "program": "The DFT code and BoltzTraP2 26.3.1"}, "notes": ["BoltzTraP2 interpolated the bands from 424 k-points that symmetry leaves distinct, and misses further points near the edges by about 2 meV.", "Each mass is that of one parabolic band with as many holes and the same conductivity or Seebeck coefficient.", "The values without an axis are for grains of all orientations side by side. In so low a symmetry the axes are the conductivity's principal ones, which are found anew at each doping and temperature.", "While one sign of carrier conducts, the coefficient depends on how the relaxation time changes with energy, and not on its length. The second set of values has scattering in proportion to the density of states, which in doped crystals missed measurements by more, nearly always falling short, and sometimes had the wrong sign.", "Doping only moves the Fermi level in the static crystal's bands, which is crude at 10²¹ per cm³. Phonon drag and polarons are left out, and whether the crystal can be so doped or so heated isn't calculated.", "The remaining notes are on the crystal's structure and ground state.", "In a wide-gap oxide of Ti, V, Nb, Ta, Mo or W, the gap in r²SCAN is typically 0 to 15% below the measured edge of absorption, by our tests."], "caution": "Some of these results are doubtful; see the notes after them.", "structure": {"cell": {"a": 4.88, "b": 5.021, "c": 5.354, "alpha": 94.65, "beta": 92.22, "gamma": 94.22}, "sites": [["Hf", "2i", 0.0248, 0.2801, 0.2184], ["Ti", "2i", 0.473, 0.2427, 0.6911], ["O", "2i", 0.218, 0.0831, 0.8826], ["O", "2i", 0.2474, 0.5915, 0.0779], ["O", "2i", 0.2557, 0.524, 0.5628], ["O", "2i", 0.291, 0.0434, 0.3849]], "relaxed_in": "r²SCAN", "starting_structure": "an ordered model of a disordered alloy, made by putting other elements into a structure from the Materials Project or the Crystallography Open Database and relaxing it with the learned potential PET-OMat"}, "values": {"net_doping_per_cm3": [1e+18, 1e+19, 1e+20, 1e+21], "seebeck_coefficient_microvolt_per_K": {"300 K": [672, 475, 284, 131], "600 K": [798, 600, 403, 220], "900 K": [858, 660, 462, 270]}, "seebeck_coefficient_with_scattering_by_density_of_states_microvolt_per_K": {"300 K": [581, 383, 193, 55], "600 K": [702, 504, 308, 134], "900 K": [776, 577, 380, 194]}, "seebeck_coefficient_by_axis_microvolt_per_K": {"best conducting": {"300 K": [670, 473, 282, 126], "600 K": [789, 591, 394, 209], "900 K": [851, 653, 455, 263]}, "second": {"300 K": [673, 475, 283, 128], "600 K": [806, 608, 412, 234], "900 K": [871, 673, 475, 283]}, "third": {"300 K": [679, 481, 291, 148], "600 K": [808, 610, 413, 226], "900 K": [857, 659, 461, 266]}}, "conductivity_over_relaxation_time_1e18_per_ohm_m_s": {"300 K": [0.012, 0.12, 1.2, 9.5], "600 K": [0.0087, 0.087, 0.86, 8.0], "900 K": [0.0072, 0.072, 0.71, 6.8]}, "conductivity_over_relaxation_time_by_axis_1e18_per_ohm_m_s": {"best conducting": {"300 K": [0.019, 0.19, 1.9, 15], "600 K": [0.013, 0.13, 1.3, 12], "900 K": [0.011, 0.11, 1.0, 10]}, "second": {"300 K": [0.0099, 0.098, 0.95, 7.4], "600 K": [0.0073, 0.073, 0.73, 6.7], "900 K": [0.0064, 0.064, 0.64, 6.2]}, "third": {"300 K": [0.0068, 0.068, 0.66, 5.6], "600 K": [0.0055, 0.055, 0.55, 5.2], "900 K": [0.0046, 0.046, 0.46, 4.4]}}, "fermi_level_below_the_valence_band_top_eV": {"300 K": [-0.13, -0.07, -0.01, 0.07], "600 K": [-0.34, -0.22, -0.1, 0.03], "900 K": [-0.58, -0.4, -0.22, -0.03]}, "conductivity_mass_in_electron_masses": {"300 K": [2.4, 2.4, 2.4, 3.0], "600 K": [3.2, 3.2, 3.3, 3.5], "900 K": [3.9, 3.9, 3.9, 4.1]}, "seebeck_mass_in_electron_masses": {"300 K": [4.0, 4.0, 4.2, 5.1], "600 K": [5.3, 5.3, 5.3, 5.7], "900 K": [5.6, 5.6, 5.6, 5.7]}, "highest_power_factor_over_relaxation_time_1e10_W_per_m_K2_s": {"300 K": 16, "600 K": 39, "900 K": 50}, "doping_at_that_power_factor_per_cm3": {"300 K": 1e+21, "600 K": 1e+21, "900 K": 1e+21}, "seebeck_coefficient_at_that_power_factor_microvolt_per_K": {"300 K": 131, "600 K": 220, "900 K": 270}, "gap_of_these_bands_eV": 3.64}, "ground_state": {"method": "r²SCAN", "program": "dft", "energy_above_hull_meV_per_atom": 16, "magnetic_order": "none"}, "notes_on_the_results": {"notes": ["The bands have a gap of 3.64 eV, against a gap of 3.64 eV without spin–orbit coupling.", "Within 0.3 eV of their top, the valence bands have maxima at a point near k = (0.07, 0.24, 0.07) (2 valleys), at Γ (one valley, 0.12 eV lower), at Γ (one valley, 0.16 eV lower), at a point near k = (0, 0.21, 0.22) (2 valleys, 0.18 eV lower) and further off at other points. Here k is in the reciprocal axes of the conventional cell. Valleys with a barrier of under 15 meV between them count as one.", "The highest power factor is sought among the dopings of 10¹⁷ to 10²¹ per cm³ that give the coefficient the carriers' own sign, and leave the Fermi level within 0.5 eV of the gap. At 300, 600 and 900 K it is still rising at one of those limits."], "on_the_method": {"known_error": "In our only tests with gaps over 1 eV in r²SCAN, on three oxides and TiCoSb, whose gaps reach 2.2 eV, it fell short of all 14 measured coefficients, typically by a third."}}, "run_times": {"this_property": ["r²SCAN+SOC single point with band energies, 3 runs (12 atoms, 80 k-points): from 17 s (bands at 151 k-points) to 31 s (bands at 162 k-points) on 16 vCPUs (AMD EPYC), summing to 67 s.", "BoltzTraP2, band interpolation and Boltzmann transport (12 atoms, 13 bands, 424 irreducible k-points): 8 s on 4 vCPUs (AMD EPYC).", "BoltzTraP2, band interpolation and search for valleys (12 atoms, 13 bands, 424 irreducible k-points): 3 s on 4 vCPUs (AMD EPYC).", "Together these used 19 vCPU-minutes."]}}